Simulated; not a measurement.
{"formula": "CaIr2Al9", "space_group": "P6/mmm", "property": "Bader charges", "method": {"name": "r²SCAN, with Bader's analysis of the density", "program": "our DFT code", "known_error": "In our tests on over 100 crystals, our DFT code's and VASP's mean charges of an element differed by 0.01 e in the median, and by about 0.3 e at most, in perchlorates, where our DFT code's match a calculation with all the electrons."}, "notes": ["Sites are numbered by element in the order of the structure's list, and are given only where an element's atoms differ by 0.05 e or more.", "A Bader charge is not an oxidation state: in a salt it's usually smaller, and in an alloy it also counts how the atoms share the space.", "Our own script averages the atoms' charges, and gives any maximum of the density on a bond between two like atoms of a non-metal or metalloid to those atoms.", "Electrons between the atoms, as in an electride, count as an atom's unless the density has a maximum there.", "The values leave out spin–orbit coupling."], "structure": {"cell": {"a": 8.121, "c": 3.936}, "sites": [["Ca", "1a", 0, 0, 0], ["Ir", "2c", "1/3", "2/3", 0], ["Al", "3f", 0.5, 0, 0], ["Al", "6m", 0.2093, 0.4186, 0.5]], "relaxed_in": "r²SCAN", "starting_structure": "a calculated one from the Alexandria database"}, "values": {"mean_charges_e": {"Ca": 1.43, "Ir": -5.73, "Al": 1.12}, "charges_of_unlike_sites_e": {"Al1": 1.82, "Al2": 0.76}, "mean_basin_volumes_Å3": {"Ca": 16.9, "Ir": 42.4, "Al": 13.7}}, "ground_state": {"method": "r²SCAN", "program": "our DFT code", "energy_above_hull_meV_per_atom": 62, "magnetic_order": "none"}, "run_times": {"this_property": ["Our DFT code, r²SCAN single point with Bader charges (12 atoms, 468 k-points): 41 s on 4 vCPUs (Intel Xeon)."]}}